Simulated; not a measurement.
{"material": "amorphous Y₂O₃", "defect": "Gd in place of Y", "method": "These results are calculated by density functional theory, in the hybrid HSE06 unless a key names another functional. The film is modelled by 6 periodic cells, with no surface, which were chosen from 12 for a low energy and a wide gap. First the learned potential PET-MAD-S 1.6 quenched them from the melt at about 600 K/ps, with springs to keep hot anions from pairing. r²SCAN then aged each by keeping whichever of over 100 local disturbances lowered it, and r²SCAN+rVV10 relaxed it to zero stress. Plain r²SCAN then relaxed its atoms once more. Each site is a random Y atom of a cell. The film only relaxes about the defect, and isn't melted or annealed with it, so an impurity that was there during growth may be bonded otherwise. Our plane-wave PAW DFT code relaxed each charge at fixed volume and spin, first in r²SCAN (500 eV) from distorted starts and from the neighbouring charges' structures, and then in HSE06 (450 eV) from the best of those, at the k-point (¼, ¼, ¼), with Γ too for the band edges. Spin–orbit coupling and zero-point motion are left out. Charged cells have Kumagai and Oba's correction, and vertical levels that of Gake et al., both in our own code, with the film's dielectric constants from perturbation theory in r²SCAN, at Γ in one to three of its cells.", "known_error": "In our tests, mostly on vacancies, H and main-group guests in oxides and nitrides, a site's thermodynamic level in HSE06 moved by 0.05 eV in VASP at the same structures (root mean square), by 0.2 in a cell four times as large, and by 0.2 with 60% more starts, which moved a mean of six sites by 0.1. Most hardly moved, and a few by 1 eV or more. Those starts moved HSE06's vertical levels by 0.4 eV, and formation energies in both HSE06 and r²SCAN by 0.2, apart from two sites in Si₃N₄. Where we compared them, HSE06's gaps of such cells lay from about 1.5 eV under measured ones (SiO₂ and AlN) to about 1 over (Nb₂O₅), so whether a level near an edge is in a real film's gap isn't settled.", "check_against_measurements": "In HSE06, eleven vertical levels in amorphous oxides were 0.9 eV from measured absorption, photoemission and detrapping energies (root mean square), which misses our bar of 0.6, though an absorption also has the attraction that these leave out. The error in a change was 1.2 eV, against 2.1 for predicting none. HSE06's thermodynamic levels in two silicate glasses failed against redox potentials in melts: under 80% of pairs were in order, and changes were worse than predicting none. A melt compensates each charge and these cells don't, and the errors follow the defect's charge, by about 1 eV for each unit.", "warnings": ["Where a relaxed state has an unpaired hole on the film's anions, its spin was only tried parallel to the 4f shell's."], "definitions": "A level is the Fermi level at which two relaxed charges are equal in energy, whatever barrier lies between them. A vertical level keeps the atoms of its first charge, and has no attraction between electron and hole. Each method's edges are its own highest filled and lowest empty levels of the same cell with nothing added. They can be tail states, and they and the film's own traps can lie on the miscoordinated atoms that a fast quench leaves. U is the level at which a charge gains an electron less that at which it loses one. It is given only at sites where every carrier is on or beside the defect, and the spin on the Gd changes in both steps with no bond between anions made or broken, so its mean needn't be the difference of the mean levels. A carrier counts as spread if under about half of it lies in a sphere of 15 atoms' volume. So small a cell can't hold a shallow, hydrogen-like state. A state with no unpaired electron is spin-restricted. Each method has its own state of each charge, which is the lowest that it found, except that one with a spread carrier has to be 0.7 eV lower to count, and one with a carrier trapped elsewhere 0.5 eV. Charges that weren't tried can be lower, as the film itself can trap further carriers. A bond is any contact within 0.45 Å of the covalent radii's sum that no third atom bridges at over 80°. Formation energies have the Fermi level at the method's own valence edge, and exchange atoms with hcp Gd and hcp Y. They leave out what the glass itself gained, where undoing the defect shows a gain. If the Gd held all the change, its formal valence would be the charge plus 3.", "charges_tried": ["+1", "0", "−1"], "sites": 6, "levels": [{"charges": "+1/0", "above_valence_edge_in_hse06_ev": {"mean": 0.75, "standard_deviation": 0.21, "sites": 6}, "below_conduction_edge_in_hse06_ev": {"mean": 4.45, "standard_deviation": 0.23, "sites": 6}, "above_valence_edge_by_site_in_hse06_ev": [1.0, 0.44, 0.69, 0.72, 0.68, 0.98], "above_valence_edge_where_all_carriers_are_on_or_beside_the_defect_in_hse06_ev": {"mean": 0.63, "standard_deviation": 0.13, "sites": 4}, "above_valence_edge_in_r2scan_ev": {"mean": -0.03, "standard_deviation": 0.23, "sites": 6}, "notes_on_hse06": ["At 4 of the 6 sites the spin changes on the atoms beside the Gd, and hardly on the Gd itself.", "At 2 of the 6 sites a carrier lies mainly on the film's atoms beyond the defect's first neighbours at charge +1, in a trap that the film has anyway or that the defect made."]}, {"charges": "0/−1", "above_valence_edge_in_hse06_ev": {"mean": 4.8, "standard_deviation": 0.19, "sites": 6}, "below_conduction_edge_in_hse06_ev": {"mean": 0.39, "standard_deviation": 0.07, "sites": 6}, "above_valence_edge_by_site_in_hse06_ev": [5.09, 4.82, 4.91, 4.82, 4.56, 4.62], "above_valence_edge_where_all_carriers_are_on_or_beside_the_defect_in_hse06_ev": {"mean": 5.09, "sites": 1}, "above_valence_edge_in_r2scan_ev": {"mean": 4.0, "standard_deviation": 0.21, "sites": 6}, "notes_on_hse06": ["At 5 of the 6 sites a carrier lies mainly on the film's atoms beyond the defect's first neighbours at charge −1, in a trap that the film has anyway or that the defect made."]}], "vertical_levels": [{"from_charge": "+1", "to_charge": "0", "above_valence_edge_in_hse06_ev": {"mean": 2.27, "standard_deviation": 0.03, "sites": 4}, "below_conduction_edge_in_hse06_ev": {"mean": 2.9, "standard_deviation": 0.12, "sites": 4}, "above_valence_edge_by_site_in_hse06_ev": [null, 2.23, 2.3, 2.28, 2.26, null], "notes_on_hse06": ["At 2 of the 6 sites there is no value, as a carrier lay away from the defect, the orbital nearest the gap wasn't the defect's, the changed state wasn't found on it, or a calculation failed. The mean leaves such sites out."]}, {"from_charge": "−1", "to_charge": "0", "above_valence_edge_in_hse06_ev": {"mean": 3.99, "sites": 1}, "below_conduction_edge_in_hse06_ev": {"mean": 1.41, "sites": 1}, "above_valence_edge_by_site_in_hse06_ev": [3.99, null, null, null, null, null], "notes_on_hse06": ["At 5 of the 6 sites there is no value, as a carrier lay away from the defect, the orbital nearest the gap wasn't the defect's, the changed state wasn't found on it, or a calculation failed. The mean leaves such sites out."]}], "states_in_hse06": [{"charge": "+1", "sites_by_where_its_carriers_lie": {"on or beside the defect": 4, "some trapped elsewhere in the film": 2}, "sites_where_it_is_the_lowest_of_the_charges_tried_somewhere_in_the_gap": 6, "sites_by_unpaired_electrons": {"8": 6}, "sites_by_element_with_most_spin": {"Gd": 6}, "the_guests_spin_and_bonds_are_of": "the 4 of these sites with no carrier elsewhere", "spin_on_the_added_Gd_where_the_state_has_unpaired_electrons": {"mean": 6.98, "standard_deviation": 0.01, "sites": 4}, "bonds_of_the_added_Gd": {"O": {"mean_number": 6.0, "mean_length_angstrom": 2.33}}, "formation_energy_in_r2scan_ev": {"mean": 0.37, "standard_deviation": 0.24, "sites": 6}}, {"charge": "0", "sites_by_where_its_carriers_lie": {"on or beside the defect": 6}, "sites_where_it_is_the_lowest_of_the_charges_tried_somewhere_in_the_gap": 6, "sites_by_unpaired_electrons": {"7": 6}, "sites_by_element_with_most_spin": {"Gd": 6}, "spin_on_the_added_Gd_where_the_state_has_unpaired_electrons": {"mean": 6.99, "standard_deviation": 0.01, "sites": 6}, "bonds_of_the_added_Gd": {"O": {"mean_number": 5.8, "mean_length_angstrom": 2.33}}, "formation_energy_in_r2scan_ev": {"mean": 0.34, "standard_deviation": 0.08, "sites": 6}}, {"charge": "−1", "sites_by_where_its_carriers_lie": {"some trapped elsewhere in the film": 5, "on or beside the defect": 1}, "sites_where_it_is_the_lowest_of_the_charges_tried_somewhere_in_the_gap": 6, "sites_by_unpaired_electrons": {"8": 6}, "sites_by_element_with_most_spin": {"Gd": 6}, "the_guests_spin_and_bonds_are_of": "the 1 of these sites with no carrier elsewhere", "spin_on_the_added_Gd_where_the_state_has_unpaired_electrons": {"mean": 7.25, "sites": 1}, "bonds_of_the_added_Gd": {"O": {"mean_number": 5.0, "mean_length_angstrom": 2.32}, "Y": {"mean_number": 1.0, "mean_length_angstrom": 3.71}}, "formation_energy_in_r2scan_ev": {"mean": 4.34, "standard_deviation": 0.21, "sites": 6}}], "film": {"cells": 6, "atoms_in_a_cell": {"O": 63, "Y": 42}, "atoms_of_all_its_cells_by_number_of_bonds_in_r2scan": {"O": {"3": 35, "4": 296, "5": 45, "6": 2}, "Y": {"5": 39, "6": 160, "7": 53}}, "density_in_r2scan_rvv10_g_per_cm3": 5.09, "static_dielectric_constant_in_r2scan": 17.94, "electronic_dielectric_constant_in_r2scan": 3.91, "gap_in_hse06_ev": 5.2, "gap_in_r2scan_ev": 4.19, "cells_found_to_trap_one_hole_stably_with_nothing_added_in_hse06": "6 of 6", "level_of_that_hole_above_valence_edge_in_hse06_ev": {"mean": 0.88, "standard_deviation": 0.12, "sites": 6}, "cells_found_to_trap_one_electron_stably_with_nothing_added_in_hse06": "6 of 6", "level_of_that_electron_above_valence_edge_in_hse06_ev": {"mean": 4.74, "standard_deviation": 0.13, "sites": 6}}, "run_times": ["a batch of r²SCAN relaxations in our DFT code, 72 runs (105 atoms): 16 to 867 s each on 16 vCPUs (AMD EPYC, Intel Xeon).", "a batch of r²SCAN single points in our DFT code, 6 runs (105 atoms): 10 to 14 s each on 16 vCPUs (AMD EPYC).", "a batch of HSE06 relaxations in our DFT code, 33 runs (105 atoms): 66 to 2,783 s each on 16 vCPUs (AMD EPYC, Intel Xeon).", "a batch of HSE06 single points in our DFT code, 11 runs (105 atoms): 34 to 636 s each on 16 vCPUs (AMD EPYC)."]}